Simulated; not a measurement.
{"formula": "SnO", "space_group": "Pmn2_1", "property": "point defect", "of": {"defect": "Sb on Sn's site"}, "method": {"name": "r²SCAN+rVV10 supercell at one k-point, searched from several starting structures in PBEsol, relaxed in VASP, given its energies by single points in our DFT code, corrected for its size, and set against HSE06's band edges", "program": "VASP 6.6.1 for the supercells' structures, with our DFT code for their energies, our DFT code for the band edges and the permittivity, and pydefect 0.10.1 for the correction", "known_error": "Twenty donors' levels were 0.15 eV from measured ones on average, but the seven deeper than 0.1 eV were 0.4 off and the worst 1.4; formation energies were 0.5 eV off for Schottky and Frenkel pairs, nearly all in halides, and a like calculation of neutral oxygen vacancies was 0.8 eV off. All those tests but the oxygen vacancies' had VASP's energies for the supercells, and not our DFT code's. The cells weren't relaxed again in our DFT code, which would usually change the energies only slightly."}, "notes": ["Charges from +1 to −1 were calculated, in a supercell of 48 atoms whose images lie 9.9 Å apart. There, at one mean-value k-point, away from Γ, VASP relaxed eleven defect structures with PBEsol, and then, with r²SCAN+rVV10, the best at each charge that the defect held. A relaxation stops, often at its first step in the second functional, once it is predicted to gain under 4 meV more in the first or 8 meV in the second, and that gain is counted. One that runs out of steps may have up to 50 meV left. The size correction (after Kumagai and Oba) uses a static permittivity of 9.5 to 13.9 by axis.", "No charge more positive than +1 was calculated, so this Sb was never pentavalent, and a level may be missing low in the gap. Only the nearest neighbours are listed, so longer bonds may be left out.", "The remaining notes are on the crystal's structure and ground state.", "A real form can lie above another if it is made at high pressure or temperature. DFT can also misrank two forms, as r²SCAN puts rutile above anatase, and hcp Co above bcc.", "The gap in r²SCAN+rVV10 is typically 20 to 30% too narrow, by our tests."], "caution": "Some of these results are doubtful; see the notes after them.", "values": {"host_band_gap_eV": 2.08, "stable_charges": [1, -1], "further_charges_may_be_stable": true, "transition_levels": [{"charges": "+1/-1", "above_valence_band_eV": 1.72, "below_conduction_band_eV": 0.36}], "formation_energy_with_fermi_level_at_valence_band_top_eV": {"+1": -0.17, "-1": 3.28}, "formation_energy_with_fermi_level_in_mid_gap_eV": 0.87, "growth_for_these_energies": {"favours_the_defect": "most", "chemical_potentials_from_elements_at_0_K_eV": {"Sb": -0.02, "Sn": 0.0}, "in_equilibrium_with": ["the phases into which the crystal would decompose, in its place", "elemental Sn", "solid SnSb from the Materials Project"]}}, "structure": {"cell": {"a": 3.303, "b": 5.757, "c": 4.001}, "sites": [["Sn", "2a", 0, 0.2295, 0], ["O", "2a", 0, 0.8936, 0.2156]], "relaxed_in": "r²SCAN+rVV10", "starting_structure": "a calculated one from the Materials Project"}, "ground_state": {"method": "r²SCAN+rVV10", "program": "our DFT code", "energy_above_hull_meV_per_atom": 130, "magnetic_order": "none"}, "notes_on_the_results": {"notes": ["Aligned by the mean electrostatic potential, HSE06's valence-band top lies 0.27 eV below r²SCAN+rVV10's, and its conduction-band bottom 0.16 eV above r²SCAN+rVV10's, whose gap is 1.65 eV with the supercell's settings. These values leave out spin–orbit coupling, which narrows the ground state's gap by 0.08 eV. Unless it is said below, a deep level stays put while those edges move, so its depth changes by that edge's shift.", "The formation energies and levels are from single points in our DFT code with r²SCAN+rVV10, at the same k-point, on the structures that VASP relaxed: the perfect cell's and the defect's at charges of +1 and −1. The elements' energies are our DFT code's too, as the chemical potentials are. The structures, the spins and the orbitals that decide which states count are VASP's. So are r²SCAN's own gap and band edges above.", "The level (+1/−1) takes more than one electron at once (negative U), and there the charge 0 lies 0.32 eV higher by a hydrogen-like estimate.", "At a charge of +1, it has 3 O at 2.00 Å, where Sn had 3 O at 2.12 Å. At a charge of −1, it has 2 O at 2.08 Å, where Sn had 3 O at 2.12 Å (of which 1 O is now 3.31 Å away), and lies 0.3 Å off the site, and one O atom has moved 1.0 Å away from the defect's site.", "These energies put the crystal 130 meV per atom above its competing phases of other formulas, so it is taken as level with them, which narrows the chemical potentials' range or fixes them.", "O₂ is taken as no richer than at 1000 K and 1 bar, and all else is at 0 K. With the Fermi level less than 0.17 eV above the valence-band top its energy is below zero, so it would form until it had pushed the Fermi level back. No growth is in equilibrium with so unstable a crystal. Its own atoms' chemical potentials are on average 0.13 eV higher than those that are used, and one element's may be many times that, which would shift the formation energies, but not the levels.", "The remaining notes are on the crystal's structure and ground state.", "Another structure of this formula, a measured one (COD 1100021) in space group P4/nmm, lies 91 meV per atom below the crystal."]}, "run_times": {"this_property": ["Our DFT code, r²SCAN single point, 2 runs (4 atoms): 3 s (120 k-points) and 7 s (490 k-points) on 4 vCPUs (Intel Xeon 6975P-C).", "Our DFT code, r²SCAN single point with band energies, 3 runs (4 atoms, 120 k-points): from 3 s (bands at 20 k-points) to 8 s (bands at 151 k-points) on 4 vCPUs, summing to 15 s.", "Our DFT code, HSE06 single point with band energies (4 atoms, 120 k-points, bands at 5 k-points): 32 s on 16 vCPUs (AMD EPYC).", "Our DFT code, r²SCAN single point with band energies (4 atoms, 315 k-points, bands at 4 k-points): 5 s on 4 vCPUs (AMD EPYC).", "Our DFT code, r²SCAN DFPT Γ-point phonons, permittivity and Born charges with their ground state (4 atoms, 180 k-points, further k-points of its own for the field's response): 30 s on 4 vCPUs (Intel Xeon 6975P-C).", "pydefect, finite-size charge corrections, 10 runs: 2 to 3 s each on 4 vCPUs, summing to 23 s.", "Our DFT code, r²SCAN+rVV10 single point, 3 runs (48 atoms, 1 k-point): from 20 s to 23 s (both of those: charged cell) on 4 vCPUs (Intel Xeon), summing to 64 s.", "Our DFT code, r²SCAN+rVV10 single point with band energies (4 atoms, 315 k-points, bands at 4 k-points): 9 s on 4 vCPUs (Intel Xeon).", "Its runs, timed or not, include those on the perfect crystal, and any on an element, but not those behind its hull of competing phases."]}}